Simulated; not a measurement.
{"formula": "Ba5V3O12F", "space_group": "P6_3/m", "property": "spin–orbit splittings at the band edges", "method": {"name": "r²SCAN with spin–orbit coupling", "program": "dft", "known_error": "In our tests on 11 semiconductors with no atom heavier than tellurium, r²SCAN's split-off energies were typically 5% under the measured ones (in Carrier and Wei, arXiv:cond-mat/0403409), while its gaps are usually too narrow, and its spin splittings have had only one test against measurement (Sakano et al., arXiv:1205.3005)."}, "notes": ["The bands, and so the gap, were made self-consistent with spin–orbit coupling, with no atom moved.", "The crystal has an inversion, which with time reversal keeps every level twofold, so no band's spins are split.", "The remaining notes are on the crystal's structure and ground state.", "In our tests on thirteen oxides of pentavalent V, the gap in r²SCAN was from 13% narrower than the measured one to 30% wider, and more often wider."], "values": {"r²SCAN_gap_without_the_coupling_eV": 4.45, "r²SCAN_gap_with_the_coupling_eV": 4.45, "valence_top_at": "Γ", "conduction_bottom_at": "H", "valence_spin_splitting_meV": 0, "valence_spin_splitting_coefficient_α_eV_Å": 0, "conduction_spin_splitting_meV": 0, "conduction_spin_splitting_coefficient_α_eV_Å": 0}, "structure": {"cell": {"a": 10.448, "c": 7.871}, "sites": [["Ba", "4f", "1/3", "2/3", 0.0006], ["Ba", "6h", 0.0151, 0.2552, 0.25], ["V", "6h", 0.4015, 0.3677, 0.25], ["O", "6h", 0.1549, 0.6739, 0.25], ["O", "6h", 0.5339, 0.1249, 0.25], ["O", "12i", 0.0918, 0.3466, 0.5765], ["F", "2a", 0, 0, 0.25]], "relaxed_in": "r²SCAN", "starting_structure": "a calculated one from the Materials Cloud three-dimensional crystals database, as copied in the data set Massive Atomic Diversity"}, "ground_state": {"method": "r²SCAN", "program": "dft", "energy_above_hull_meV_per_atom": 0, "magnetic_order": "none"}, "notes_on_the_results": {"notes": ["Without the coupling, neither edge is a threefold level that lies clear of the other bands, so no split-off energy is given."]}, "run_times": {"this_property": ["r²SCAN+SOC single point with band energies (42 atoms, 3×3×3 k-mesh, with a search for the band edges over many further k-points): 48 s on 16 vCPUs (AMD EPYC)."]}}